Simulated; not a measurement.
{"material": "amorphous Si₃₈Zr₃₆La₂₆ oxide", "nominal_atomic_percent": {"La": 9.06, "O": 65.16, "Si": 13.24, "Zr": 12.54}, "how_its_cells_were_made": "The learned potential PET-MAD-S 1.6 cooled 6 melts of about 100 atoms (starting temperature 3800 to 4400 K) at 83 to 97 K/ps, with its pressure corrected to DFT's, to 45% of their starting temperature, and then to 300 K in a few ps. VASP, in r²SCAN+rVV10 without spin, then relaxed each glass's atoms and volume at 0 K. Springs kept the hot anions from pairing. So fast a quench leaves more disorder than a real glass has, and the composition may really crystallise or unmix.", "cell": "Number 5 of 6. One cell's values scatter about the glass's.", "atoms_in_the_cell": {"La": 10, "O": 65, "Si": 13, "Zr": 12}, "structure": {"method": "A learned potential's quench, last relaxed in r²SCAN+rVV10 by our DFT code.", "cubic_cell_side_angstrom": 11.139, "positions_angstrom": {"La": [[4.62, 0.93, 2.52], [5.2, 1.79, 6.88], [0.91, 7.73, 6.07], [1.56, 1.49, 7.95], [9.13, 4.32, 1.63], [2.26, 9.05, 2.6], [7.21, 11.13, 10.69], [4.71, 3.76, 10.7], [4.96, 7.11, 4.93], [2.04, 5.28, 3.47]], "O": [[8.38, 1.92, 9.16], [8.29, 6.94, 8.24], [9.3, 3.6, 4.18], [8.73, 7.08, 0.8], [0.16, 5.58, 1.88], [9.98, 8.58, 2.74], [4.29, 8.58, 9.19], [6.88, 4.34, 3.16], [5.39, 10.62, 6.19], [0.32, 10.56, 2.23], [0.6, 1.11, 10.99], [9.45, 11.11, 3.73], [3.45, 9.11, 0.53], [8.95, 6.19, 3.22], [5.24, 4.34, 6.56], [6.24, 8.15, 0.52], [8.54, 4.36, 6.89], [7.09, 6.1, 5.62], [7.07, 9.09, 9.37], [2.28, 7.41, 4.28], [6.21, 10.42, 1.76], [5.34, 5.56, 1.23], [9.97, 8.98, 7.65], [9.39, 10.34, 9.84], [2.48, 1.17, 1.93], [10.19, 0.51, 7.57], [2.9, 3.09, 6.62], [2.3, 3.94, 0.69], [4.8, 3.2, 1.93], [2.96, 0.25, 6.6], [5.4, 2.05, 4.53], [7.62, 1.52, 2.72], [3.69, 4.83, 8.58], [10.07, 2.06, 1.99], [0.02, 5.05, 5.13], [3.06, 5.88, 6.38], [4.84, 8.18, 2.65], [5.46, 7.09, 7.38], [7.44, 8.89, 6.65], [0.84, 8.85, 0.16], [8.86, 4.52, 9.78], [7.43, 8.27, 2.88], [2.93, 11.04, 9.69], [2.61, 6.69, 1.64], [0.18, 5.7, 9.62], [3.77, 8.77, 6.38], [6.2, 6.05, 9.73], [9.6, 7.28, 5.95], [9.0, 10.99, 1.13], [5.48, 0.06, 8.81], [10.89, 2.44, 5.91], [10.84, 3.23, 8.5], [3.62, 10.35, 4.16], [7.26, 3.13, 0.17], [4.43, 5.21, 3.7], [10.91, 3.77, 0.02], [0.65, 10.32, 9.05], [0.38, 9.51, 4.65], [5.01, 1.16, 11.11], [1.84, 7.94, 8.21], [3.84, 2.12, 9.0], [7.64, 1.93, 6.16], [2.94, 6.64, 10.29], [6.5, 3.61, 8.8], [0.81, 3.15, 3.47]], "Si": [[3.82, 10.3, 5.75], [10.57, 9.95, 3.46], [8.73, 8.06, 7.11], [9.07, 0.86, 2.4], [4.28, 0.74, 9.73], [10.92, 3.47, 4.67], [10.52, 4.29, 9.66], [7.75, 3.27, 9.79], [8.8, 7.55, 2.37], [10.27, 10.33, 8.48], [3.64, 4.45, 6.98], [5.37, 4.58, 2.54], [6.18, 8.85, 2.01]], "Zr": [[9.3, 2.34, 7.24], [7.22, 2.62, 4.3], [2.28, 9.13, 9.88], [4.26, 7.28, 0.57], [1.27, 5.63, 0.26], [7.55, 7.34, 10.21], [1.07, 2.33, 1.4], [10.88, 10.55, 0.19], [3.56, 6.9, 8.28], [6.76, 5.39, 7.62], [5.74, 9.25, 7.77], [8.92, 5.54, 5.17]]}}, "density": {"method": "The volume that VASP's r²SCAN+rVV10 gave after the learned potential's quench.", "known_error": "It was 4% from the measured density (root mean square) in 45 oxide glasses and dense films.", "g_per_cm3": 4.67}, "thermal_conductivity": {"method": "Calculated by the harmonic theory of Allen and Feldman, in r²SCAN+rVV10 without spin, by our plane-wave PAW DFT code. That relaxed the cell's atoms again at its volume, to 0.003 eV/Å, and found its force constants by perturbation theory, at 500 eV and Γ. They were interpolated to 4×4×4 wavevectors, with the long-ranged forces of the Born charges. A mode's diffusivity sums its couplings to the others by the heat flux, and we gave that sum's delta function a Gaussian's standard deviation of 1.2 meV, which is four spacings of the lower half of the modes. The modes have Bose–Einstein statistics, and the structure is frozen at every temperature. Anharmonicity, the long free paths of sound waves, any electrons' heat and a film's interfaces are left out.", "known_error": "It usually reads low, and it failed its check on films. For about 55 bulk oxide glasses at room temperature, it gave a median 0.8 of the measured value, and 0.65 to 1.1 for eight in ten. About a quarter of those were measured as diffusivities, which we multiplied by our own heat capacities. For 19 oxide and nitride films the median was 0.8 too, but that range was 0.5 to 1.6, and it predicted the changes between one laboratory's films no better than assuming none. In–Zn and In–Ga–Zn oxides read 0.45 to 0.75, and no oxide of Hf or Zr could be checked. Other temperatures are nearly unchecked, and the cold values can be much lower still, as Si₃N₄'s was at 100 K.", "at_300_k_w_per_m_k": 0.683, "along_x_y_and_z_at_300_k_w_per_m_k": [0.709, 0.674, 0.664], "by_temperature_w_per_m_k": {"100 K": 0.365, "150 K": 0.49, "200 K": 0.577, "250 K": 0.638, "300 K": 0.683, "400 K": 0.741, "500 K": 0.775, "600 K": 0.796}}, "dielectric_response": {"method": "Perturbation theory in r²SCAN+rVV10 by our DFT code, on a shifted 2×2×2 mesh, with the ions' part from the harmonic modes at Γ. One soft mode can dominate that part in a cell.", "known_error": "These weren't themselves checked against measurements. In 356 oxide cells both constants were a median 2% above those of a method in VASP, whose static constant erred by about 25% against measured oxides. That one was 1.6 to 1.8 times too high for five of nine films with much La or Zr, and only 0.4 to 0.6 of the four highest measured constants, those of Nb₂O₅, SrTa₂O₆, LaLuO₃ and a bismuth borate.", "electronic_dielectric_constant": 3.54, "static_dielectric_constant": 15.0, "mean_born_charges_e": {"La": 4.18, "O": -2.16, "Si": 3.29, "Zr": 4.64}}, "run_times": ["r²SCAN+rVV10 relaxation, perturbation theory with a field and Allen–Feldman sums in our DFT code (100 atoms): 498 s on 16 vCPUs (AMD EPYC)."]}